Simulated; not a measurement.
{"formula": "Nb4SiTe4", "space_group": "Pbam", "property": "lattice thermal conductivity", "of": {"temperature_K": 300}, "method": {"name": "the phonons' Boltzmann equation with three-phonon, four-phonon and isotope scattering but none by electrons, and wave-like tunnelling between branches, on forces from r²SCAN+rVV10", "program": "The DFT code, phono3py 4.13 and FourPhonon 1.3, with our own scripts for the force constants", "known_error": "In our test on six metals, against the lattice's part in published calculations that have the electrons' scattering, three came within 15% and three were about 2 to 4 times too high, and four carbides and nitrides that we checked for their high values were 4 to 9 times too high."}, "notes": ["The crystal is taken as perfectly ordered, and any mixing of its elements on one kind of site, as in a solid solution, would usually lower the conductivity, and greatly if their masses differ widely.", "The conductivity is a mean over directions, for the perfect lattice as it is at 0 K, whether or not that survives to this temperature.", "The force constants were fitted to the forces in 40 randomly displaced supercells, without the long-range forces of Born charges, which need a gap.", "Across weak bonds the value is the least sure: in three layered crystals, other random supercells moved it by 11 to 24%, and the ratio of the best direction to the worst by up to 37%.", "The strongest bonds set the cubic forces' share, which says little of a loosely held atom.", "The carriers' medians are weighted by the heat that each mode carries, and that of the free path needn't be the product of the other two. These medians follow whichever modes still carry the heat, so more scattering can raise them.", "The carriers' speed along a direction is only its part that way, and the figures that name no direction are of the mean.", "Branches are counted from the lowest at each wavevector.", "The phonons' mesh has 135 wavevectors, and a listed mode's share of the heat is that of all its equivalent wavevectors together. The modes nearest Γ also stand for the longer waves that the mesh misses, so their shares, and those of the lowest frequencies, depend on the mesh.", "Tunnelling between branches is in the conductivity, and is left out of the shares of the heat and of the medians.", "The grains' walls are taken to scatter every phonon. The values by axis within one grain include tunnelling.", "An element's sites are numbered in the order in which the structure lists them.", "The heat capacity and the diffusivity too are the vibrations' alone.", "The supercells' electrons are smeared by 0.2 eV, which weakens any anomaly that comes from the Fermi surface.", "Wavevectors q are in the reciprocal axes of the conventional cell.", "The values leave out spin–orbit coupling."], "caution": "The crystal's structure or ground state is in some doubt; see the notes after the results.", "values": {"conductivity_W_per_m_K": 7.6, "conductivity_by_axis_W_per_m_K": {"a": 1.3, "b": 1.2, "c": 20}, "isotopically_pure_conductivity_W_per_m_K": 8.3, "conductivity_in_100_nm_grains_W_per_m_K": 3.9, "conductivity_by_axis_within_one_100_nm_grain_W_per_m_K": {"a": 0.4, "b": 0.42, "c": 11}, "frequency_below_which_heat_is_carried_in_100_nm_grains_cm-1": {"50%": 45, "90%": 232}, "percent_of_heat_by_the_lowest_three_branches_in_100_nm_grains": 27, "lattice_thermal_diffusivity_mm2_per_s": 5.2, "isochoric_heat_capacity_MJ_per_m3_K": 1.46, "heat_carriers": {"median_free_path_nm": 130, "median_speed_km_per_s": 2.1, "median_lifetime_ps": 30, "percent_of_heat_capacity_that_carries_half_the_heat": 1.5}, "heat_carriers_along_the_best_direction": {"median_speed_km_per_s": 2.2, "median_lifetime_ps": 29, "percent_of_heat_capacity_that_carries_half_the_heat": 1.4}, "heat_carriers_along_the_worst_direction": {"median_speed_km_per_s": 1.1, "median_lifetime_ps": 170, "percent_of_heat_capacity_that_carries_half_the_heat": 0.09}, "frequency_below_which_heat_is_carried_cm-1": {"50%": 43, "90%": 135}, "percent_of_heat_by_frequency_cm-1": {"0 to 50": 72, "50 to 100": 16, "100 to 150": 2, "150 to 200": 3, "200 to 250": 1, "250 to 300": 0, "over 300": 5}, "percent_of_heat_by_branch": {"1": 13, "2": 12, "3": 8, "4": 7, "5": 11, "6": 8, "7 to 108": 42}, "modes_that_carry_the_most_heat": [{"branch": 7, "at": "q = (1/5, 1/3, 1/9)", "equivalent_wavevectors": 8, "frequency_cm-1": 44, "speed_km_per_s": 4.9, "lifetime_ps": 30, "percent_of_heat": 4.1}, {"branch": 7, "at": "q = (2/5, 1/3, 1/9)", "equivalent_wavevectors": 8, "frequency_cm-1": 45, "speed_km_per_s": 4.8, "lifetime_ps": 26, "percent_of_heat": 2.9}, {"branch": 8, "at": "q = (1/5, 1/3, 1/9)", "equivalent_wavevectors": 8, "frequency_cm-1": 45, "speed_km_per_s": 4.7, "lifetime_ps": 28, "percent_of_heat": 2.7}, {"branch": 8, "at": "q = (2/5, 1/3, 1/9)", "equivalent_wavevectors": 8, "frequency_cm-1": 45, "speed_km_per_s": 4.7, "lifetime_ps": 26, "percent_of_heat": 2.6}, {"branch": 7, "at": "q = (0, 1/3, 1/9)", "equivalent_wavevectors": 4, "frequency_cm-1": 44, "speed_km_per_s": 5.0, "lifetime_ps": 30, "percent_of_heat": 2.4}, {"branch": 7, "at": "q = (1/5, 0, 1/9)", "equivalent_wavevectors": 4, "frequency_cm-1": 43, "speed_km_per_s": 5.0, "lifetime_ps": 27, "percent_of_heat": 2.3}, {"branch": 7, "at": "q = (0, 0, 1/9)", "equivalent_wavevectors": 2, "frequency_cm-1": 43, "speed_km_per_s": 5.2, "lifetime_ps": 29, "percent_of_heat": 1.6}, {"branch": 7, "at": "q = (2/5, 0, 1/9)", "equivalent_wavevectors": 4, "frequency_cm-1": 45, "speed_km_per_s": 4.8, "lifetime_ps": 27, "percent_of_heat": 1.5}], "heat_capacity_weighted_anharmonic_linewidth_percent_of_frequency": 0.97, "cubic_forces_at_classical_thermal_displacements_percent_of_harmonic": 15, "four_phonon_percent_of_heat_carrying_phonons_scattering": 4, "tunnelling_percent_of_conductivity": 1}, "measured": ["Measured: thermal conductivity 1.1 W/(m K) (polycrystal, 295 K, four-contact method)."], "structure": {"cell": {"a": 10.635, "b": 18.392, "c": 4.834}, "sites": [["Nb", "4g", 0.0623, 0.1202, 0], ["Nb", "4g", 0.2091, 0.965, 0], ["Nb", "4h", 0.1038, 0.89, 0.5], ["Nb", "4h", 0.1913, 0.0605, 0.5], ["Si", "4e", 0, 0, 0.25], ["Te", "4g", 0.1764, 0.8124, 0], ["Te", "4g", 0.1711, 0.6033, 0], ["Te", "4h", 0.1034, 0.2065, 0.5], ["Te", "4h", 0.1432, 0.4385, 0.5]], "relaxed_in": "r²SCAN+rVV10", "starting_structure": "a calculated one from the Materials Project"}, "ground_state": {"method": "r²SCAN+rVV10", "program": "dft", "energy_above_hull_meV_per_atom": 0, "magnetic_order": "none"}, "notes_on_the_results": {"notes": ["In r²SCAN+rVV10 the crystal has no gap, or one of under 0.1 eV. Heat that electrons carry, which is most of a good metal's, is left out, and so is their scattering of phonons. In our test, InAs, InSb and black phosphorus, whose calculated gaps are under 0.1 eV, came within 13% of their measured conductivities. Cu, TiC and θ-TaN came within 15% of the lattice's part in published calculations that have that scattering, but W was 4 times as high. Al was about 2 to 3.5 times as high as published even without it. TiN, HfN, TaC and NbC, which were checked for their high values, were 4 to 9 times as high as published lattice parts.", "The conductivity would be 6% higher without four-phonon scattering, and 12% lower in the relaxation-time approximation.", "Our own correction for the longest sound waves, which phono3py's mesh samples poorly, gives 9% of the conductivity.", "By the fitted force constants, the lowest optical mode at Γ is 15 cm⁻¹, with 80% of its kinetic energy on Te (22% on Te1 and 21% on Te3) and 20% on Nb; and the lowest mode of the waves that double the cell, at q = (0, 1/2, 0), is 12 cm⁻¹, moving the atoms mostly along a, with 59% of its kinetic energy on Te (15% on Te2 and 15% on Te1) and 38% on Nb. Under 40 cm⁻¹ the fit can be off by tens of cm⁻¹, and can hide a weak instability. A mode can be low because its atoms are heavy, so these shares needn't show which atom is held most loosely.", "A separate calculation of its harmonic spectrum, by frozen waves, found no imaginary mode at its own wavevectors.", "The remaining notes are on the crystal's structure and ground state.", "The ground state's bands, in r²SCAN+rVV10, touch or overlap only slightly, and that functional can close a real gap."]}, "run_times": {"this_property": ["Drawing of randomly displaced supercells: 2 s on 4 vCPUs (Intel Xeon).", "r²SCAN+rVV10 single point, 44 runs: from 80 s (108 atoms, 10 k-points) to 7.0 min (144 atoms, 12 k-points) on 16 vCPUs, summing to 2.6 h.", "phono3py and FourPhonon, phonon Boltzmann transport with three-phonon scattering and randomly sampled four-phonon processes, after a fit of force constants to given forces (36 atoms, 135 three-phonon q-points): 11 min on 16 vCPUs (AMD EPYC).", "Together these used 44 vCPU-hours."]}}